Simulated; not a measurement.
{"formula": "HgCdGeSe4", "space_group": "I-4", "property": "band gap", "method": {"name": "HSE06, without phonons or spin–orbit coupling, but for the values that name the coupling", "program": "dft", "known_error": "In our tests on 150 semiconductors to which it gave 1 to 4 eV, HSE06 missed the measured gap by 0.3 eV on average, and was up to about 1 eV too narrow in ionic ones."}, "notes": ["The change that spin–orbit coupling makes to the gap is from HSE06 made self-consistent with it.", "In our tests on 16 gaps under 4 eV, HSE06 with the coupling was 0.2 eV narrower than measured on average, and it can be 1 eV narrower in an ionic crystal."], "values": {"band_gap_eV": 1.49, "gap_type": "direct", "valence_top_at": "Γ", "conduction_bottom_at": "Γ", "least_direct_gap_eV": 1.49, "band_gap_with_spin_orbit_eV": 1.35, "least_direct_gap_with_spin_orbit_eV": 1.35}, "structure": {"cell": {"a": 5.726, "c": 11.283}, "sites": [["Hg", "2a", 0, 0, 0], ["Cd", "2c", 0, 0.5, 0.25], ["Ge", "2b", 0, 0, 0.5], ["Se", "8g", 0.1936, 0.2577, 0.6321]], "relaxed_in": "r²SCAN+rVV10", "starting_structure": "a calculated one from the Open Quantum Materials Database"}, "ground_state": {"method": "r²SCAN+rVV10", "program": "dft", "energy_above_hull_meV_per_atom": 0, "band_gap_eV": 1.0, "band_gap_with_spin_orbit_eV": 0.89, "magnetic_order": "none"}, "run_times": {"this_property": ["HSE06 single point with band energies (7 atoms, 75 k-points, bands at 3 k-points): 32 s on 16 vCPUs (Intel Xeon).", "HSE06 single point (7 atoms, 16 k-points): 20 s on 16 vCPUs (Intel Xeon).", "HSE06+SOC single point (7 atoms, 16 k-points): 22 s on 16 vCPUs (AMD EPYC).", "Together these used 20 vCPU-minutes."]}}